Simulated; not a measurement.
{"formula": "Sr3Cu2Sc2O5S2", "space_group": "I4/mmm", "property": "relaxed structure and ground state", "method": {"name": "PBE", "program": "VASP 6.6.1", "in_general": "The crystal is relaxed with density functional theory in VASP, a plane-wave PAW code, using PBE, a GGA functional, with spin. DFT starts from a learned potential's guess (PET-MAD or PET-OMat) where that lies near the starting structure, and from the starting structure too where the guess goes far. A few collinear magnetic orders are tried wherever a moment survives, and the relaxation keeps the starting symmetry unless such an order lowers it. All this is at 0 K, for perfectly ordered crystals, without zero-point energy, spin–orbit coupling, a Hubbard U or long-range dispersion forces. VASP gives the energies, forces and stresses, and our own optimiser moves the atoms and the cell, with the stress corrected for the finite cutoff."}, "values": {"volume_Å3_per_atom": 15.66, "density_g_per_cm3": 4.73, "formation_energy_eV_per_atom": -2.404, "band_gap_eV": 1.67, "least_direct_gap_eV": 1.67, "magnetic_order": "none"}, "structure": {"cell": {"a": 4.091, "c": 26.189}, "sites": [["Sr", "2a", 0, 0, 0], ["Sr", "4e", 0, 0, 0.1445], ["Cu", "4d", 0, 0.5, 0.25], ["Sc", "4e", 0, 0, 0.4239], ["O", "2b", 0, 0, 0.5], ["O", "8g", 0, 0.5, 0.0865], ["S", "4e", 0, 0, 0.301]], "relaxed_in": "PBE", "starting_structure": "a measured one from the Crystallography Open Database", "before_relaxation": {"space_group": "I4/mmm", "cell": {"a": 4.076, "c": 25.985}, "sites": [["Sr", "2a", 0, 0, 0], ["Sr", "4e", 0, 0, 0.1431], ["Cu", "4d", 0, 0.5, 0.25], ["Sc", "4e", 0, 0, 0.427], ["O", "2b", 0, 0, 0.5], ["O", "8g", 0, 0.5, 0.087], ["S", "4e", 0, 0, 0.305]]}}, "measured": ["Measured at an unlisted temperature: a = 4.076 Å and c = 25.985 Å (Otzschi et al., Journal of Low Temperature Physics 117, 729, 1999; COD 1521707). The relaxed volume is 1.5% larger. In the measured cell, the relaxed fractional coordinates put every atom within 0.11 Å of its measured place."], "notes_on_the_results": {"notes": ["Relaxed Sr₃Cu₂Sc₂O₅S₂: space group I4/mmm, 14 atoms in the primitive cell, 15.66 Å³ per atom, 4.73 g/cm³", "Neighbours: Sr1 has 12 O (4 at 2.89 and 8 at 3.05 Å) [SrO₁₂ cuboctahedron]. Sr2 has 4 O at 2.55 Å and 4 S at 3.23 Å. Cu has 4 S at 2.44 Å and 4 Cu at 2.89 Å [CuS₄ tetrahedron, angles 107 to 114°]. Sc has 5 O (1 at 1.99 and 4 at 2.06 Å) and 1 S at 3.22 Å [ScO₅ square pyramid]. O1 has 2 Sc at 1.99 Å (180° apart) and 4 Sr at 2.89 Å. O2 has 2 Sc at 2.06 Å (165° apart) and 4 Sr (2 at 2.55 and 2 at 3.05 Å). S has 4 Cu at 2.44 Å, 1 Sc at 3.22 Å and 4 Sr at 3.23 Å. The shortest Sr–Sc distance is 3.40 Å, Sr–Cu 3.44 Å, Sr–Sr 3.79 Å and Sc–Sc 3.98 Å.", "Formation energy: −2.404 eV per atom, from fcc Sr (space group Fm-3m), fcc Cu (space group Fm-3m), hcp Sc (space group P6_3/mmc), O₂ molecules and orthorhombic S₈ (space group Fddd).", "Magnetism: no moments survive from a start with parallel spins.", "Band gap (PBE): 1.67 eV, direct, at Γ."]}, "run_times": {"this_calculation": ["VASP, PBE single point, 2 runs (14 atoms): 41 s (25 k-points, spin-polarised, light settings) and 77 s (100 k-points) on 16 vCPUs.", "The learned potential PET-OMat, finite-difference Hessian to precondition DFT's relaxation (14 atoms): 8 s on 4 vCPUs (Intel Xeon).", "VASP, PBE relaxation (14 atoms, 25 k-points, 3 steps): 62 s on 16 vCPUs (Intel Xeon).", "VASP, PBE single point with band energies (14 atoms, 49 k-points, bands at 47 k-points): 2.1 min on 16 vCPUs (AMD EPYC).", "Together these used 83 vCPU-minutes."]}}